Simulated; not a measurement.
{"formula": "AlWO4", "space_group": "C2/m", "property": "point defect", "of": {"defect": "W vacancy"}, "method": {"name": "r²SCAN supercell at one k-point, searched from several starting structures in PBEsol, corrected for its size, and set against HSE06's band edges", "program": "VASP 6.6.1, with our DFT code for the band edges and the permittivity, and pydefect 0.10.1 for the correction", "known_error": "This sort of defect wasn't checked systematically, but donors' levels deeper than 0.1 eV were 0.4 eV from measured ones on average, and anion vacancies' 0.6 eV; formation energies were 0.5 eV off for Schottky and Frenkel pairs, nearly all in halides, and a like calculation of neutral oxygen vacancies was 0.8 eV off."}, "notes": ["Charges from +4 to −2 were calculated, in a supercell of 96 atoms whose images lie 10.8 Å apart. There, at one mean-value k-point, away from Γ, VASP relaxed 21 defect structures with PBEsol, and then, with r²SCAN, the best at each charge that the defect held. A relaxation stops, often at its first step in the second functional, once it is predicted to gain under 4 meV more in the first or 8 meV in the second, and that gain is counted. One that runs out of steps may have up to 50 meV left. The size correction (after Kumagai and Oba) uses a static permittivity of 9 to 31 by axis.", "O₂ is taken as no richer than at 1000 K and 1 bar, and all else is at 0 K.", "The remaining notes are on the crystal's structure and ground state.", "The gap in r²SCAN is typically 20 to 30% too narrow, by our tests."], "caution": "Some of these results are doubtful; see the notes after them.", "structure": {"cell": {"a": 9.112, "b": 5.72, "c": 4.56, "beta": 92.32}, "sites": [["Al", "4i", 0.2395, 0, 0.511], ["W", "4g", 0, 0.2721, 0], ["O", "4i", 0.0978, 0, 0.8001], ["O", "4i", 0.3851, 0, 0.2226], ["O", "8j", 0.1503, 0.2539, 0.3021]], "relaxed_in": "r²SCAN", "starting_structure": "a measured one from the Crystallography Open Database"}, "values": {"host_band_gap_eV": 2.34, "stable_charges": [2, -2], "further_charges_may_be_stable": true, "transition_levels": [{"charges": "+2/-2", "above_valence_band_eV": 1.45, "below_conduction_band_eV": 0.89}], "formation_energy_with_fermi_level_at_valence_band_top_eV": {"+2": 2.55, "+1": 4.03, "0": 5.58, "-1": 7.02, "-2": 8.35}, "formation_energy_with_fermi_level_in_mid_gap_eV": null, "growth_for_these_energies": {"favours_the_defect": "most", "chemical_potentials_from_elements_at_0_K_eV": {"W": -1.16}, "in_equilibrium_with": ["solid Al₂O₃ from the Materials Project", "solid W₁₇O₄₇ from the Materials Project"]}, "opposite_growth": {"chemical_potentials_from_elements_at_0_K_eV": {"W": 0.0}, "in_equilibrium_with": ["elemental W"], "adds_to_formation_energy_eV": 1.16}}, "ground_state": {"method": "r²SCAN", "program": "our DFT code", "energy_above_hull_meV_per_atom": 0, "magnetic_order": "none"}, "notes_on_the_results": {"notes": ["Aligned by the mean electrostatic potential, HSE06's valence-band top lies 0.64 eV below r²SCAN's, and its conduction-band bottom 0.28 eV above r²SCAN's, whose gap is 1.41 eV with the supercell's settings. These values leave out spin–orbit coupling, which narrows the ground state's gap by 0.02 eV. Unless it is said below, a deep level stays put while those edges move, so its depth changes by that edge's shift.", "The level (+2/−2) takes more than one electron at once (negative U), and there the charge +1 lies 0.03 eV higher, 0 lies 0.13 eV higher and −1 lies 0.12 eV higher.", "At a charge of +2, its 6 nearest O (at first 1.91 to 2.03 Å away) move about 0.1 Å outwards. At a charge of −2, its 6 nearest O (at first 1.91 to 2.03 Å away) move about 0.1 Å outwards. At a charge of +4, its 6 nearest O (at first 1.91 to 2.03 Å away) move about 0.1 Å outwards.", "The following capture's numbers are only for information, and aren't settled, since the energy of one of its two charges isn't. At a charge of +2 the defect can capture a hole from the valence-band top, which frees 1.21 eV. The atoms then move, by 10.4 amu^½ Å in mass-weighted distance, and give 0.72 eV to phonons, so the emission peaks at 0.49 eV. Of that relaxation, 0.27 eV is the correction for the cell's size, mostly for the ions' polarisation beyond it. The motion and its forces are only those within the cell. By the forces that set off that motion, the phonons' mean energy is 46 meV, and so the Huang–Rhys factor is 16. That makes the band 0.43 eV wide at half its height in the cold, and 0.51 eV at 300 K. The two states' parabolas cross 0.08 eV up, which is the classical barrier to capture without light. Any error in HSE06's gap passes into these energies. This capture is at the level (+3/+2), 1.21 eV above the valence-band top and 1.13 eV below the conduction-band bottom. That isn't among the levels above, since the state at a charge of +3 misses being stable by 0.08 eV where it comes nearest. In that state, with one unpaired electron and 77% of the atoms' spin on two W, its 6 nearest O (at first 1.91 to 2.03 Å away) move about 0.1 Å outwards.", "At a charge of +4, but for the move of the valence-band top to HSE06's, holes are bound hardly more deeply than in the perfect crystal, if at all, and may lie on the host. So that charge isn't counted. Two or more of the vacancy's holes can bond the anions around it in many ways, and the search began from few of those. In our tests on cations' vacancies a wider one lowered some states by over 1 eV, and changed the stable charges of 25 of 38, mostly by adding a positive one low in the gap. So at the charges that hold that many holes the energy may be too high, and a stable charge or a level may be missing or wrong. Whether a charge more positive than +2 is stable isn't known, since that turns on an energy that this method can't give.", "These numbers aren't settled, and are only for information. With the Fermi level at the valence-band top, the formation energy came out at −0.05 eV at a charge of +4 and 1.34 eV at +3. Counted from the valence-band top, the runs put the level (+4/+2) at 1.30 eV. In mid-gap the formation energy came out at 4.63 eV."]}, "run_times": {"this_property": ["Our DFT code, r²SCAN single point (12 atoms, 80 k-points): 4 s on 4 vCPUs (AMD EPYC).", "Our DFT code, HSE06 single point with band energies (12 atoms, 126 k-points, bands at 4 k-points): 43 s on 16 vCPUs (AMD EPYC).", "Our DFT code, r²SCAN single point with band energies (12 atoms, 189 k-points, bands at 4 k-points): 7 s on 4 vCPUs (AMD EPYC).", "Our DFT code, r²SCAN DFPT Γ-point phonons, permittivity and Born charges with their ground state (12 atoms, 192 k-points, 256-point k-mesh for the field's response in a reduced basis): 5.9 min on 16 vCPUs (AMD EPYC).", "pydefect, finite-size charge corrections, 26 runs: 2 to 3 s each on 4 vCPUs (AMD EPYC), summing to 57 s.", "Its runs, timed or not, include those on the perfect crystal, and any on an element, but not those behind its hull of competing phases."]}}